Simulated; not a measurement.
{"formula": "EuOs4Sb12", "space_group": "Im-3", "property": "Mössbauer parameters", "of": {"nucleus": "189Os"}, "method": {"name": "r²SCAN+rVV10", "program": "dft", "known_error": "These runs use the DFT code's usual PAW data, as the ground state did."}, "notes": ["The parameters are for atoms at rest. Velocities are for the γ ray of 36.2 keV. The coupling is eQVzz, for the ground level's tabulated quadrupole moment Q of +860 mb (Stone, IAEA, INDC(NDS)-0833, 2021).", "The hyperfine field rests on the calculated magnetic order, leaves out its orbital and dipolar parts, which can be as large, and isn't given as a value. It has hardly been tested at this nucleus, and may be several times off.", "The isomer shift is against a source of ¹⁸⁹Ir, from the density at the nucleus by a straight line that is fitted to the measured shifts of 5 sites. So few sites, none of them in an alloy, make the known error itself unsure, and three of them are complex ions, which we calculated in salts of our own choice. We haven't compared this nucleus's calculated couplings with measured ones.", "Spin–orbit coupling is left out, which can move the gradients at and beside Eu, Os and Sb. In our tests it moved some heavy elements' by next to nothing, and Bi's in Bi₂Se₃ by over half.", "The gradients are those of the magnetic state, whose order, uneven filling of the orbitals or slight distortion can give a site a gradient or an asymmetry that the structure's symmetry forbids.", "The remaining notes are on the crystal's structure and ground state.", "r²SCAN puts Eu's filled 4f levels too high, which narrows the gap of a compound of divalent Eu or closes it, and its volume can be 5% too small."], "caution": "The crystal's structure or ground state is in some doubt; see the notes after the results.", "structure": {"cell": {"a": 9.336}, "sites": [["Eu", "2a", 0, 0, 0], ["Os", "8c", 0.25, 0.25, 0.25], ["Sb", "24g", 0, 0.1567, 0.3409]], "relaxed_in": "r²SCAN+rVV10", "starting_structure": "a calculated one from the Materials Project"}, "values": {"sites": {"Os": {"isomer_shift_mm_per_s": 0.7, "quadrupole_coupling_mm_per_s": 9.68, "Vzz_1e21_V_per_m2": 13.6, "asymmetry": 0, "Vzz_axis": "along ⟨111⟩", "contact_hyperfine_field_T": null}}}, "ground_state": {"method": "r²SCAN+rVV10", "program": "dft", "energy_above_hull_meV_per_atom": 0, "magnetic_order": "ferromagnetic"}, "notes_on_the_results": {"notes": ["At Os the calculation gives a contact hyperfine field of −4.4 T, counted as positive along the crystal's net spin moment.", "By Löwdin's projections in the DFT code, Os's d orbitals hold 7.36 electrons, and dxy + dx²−y² − (dxz + dyz)/2 − dz² is +0.07, with z along the axis of Vzz. These counts move charge from anions to cations, so they compare only between sites with like neighbours, and to about 0.03 electron. A positive imbalance makes Vzz more positive, but uneven p orbitals, which aren't counted, often outweigh it.", "The remaining notes are on the crystal's structure and ground state.", "The ground state's Fermi level lies about 0.8 eV below a gap of about 0.5 eV, with 2 holes between them for every 17 atoms.", "r²SCAN+rVV10 can choose the wrong magnetic order in a metal."]}, "run_times": {"this_property": ["r²SCAN+rVV10 single point with electric field gradients (17 atoms, 8×8×8 k-mesh, spin-polarised): 54 s on 16 vCPUs (Intel Xeon).", "r²SCAN+rVV10 single point with electric field gradients on a coarser k-mesh as a check (17 atoms, 6×6×6 k-mesh, spin-polarised): 1.7 min on 4 vCPUs (Intel Xeon).", "r²SCAN+rVV10 single point (17 atoms, 6×6×6 k-mesh, spin-polarised): 63 s on 16 vCPUs (AMD EPYC).", "Together these used 38 vCPU-minutes."]}}